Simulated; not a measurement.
{"formula": "Sr2(NO3)(OH)3", "space_group": "P-62m", "property": "Seebeck coefficient against doping and temperature", "of": {"carriers": "holes"}, "method": {"name": "Boltzmann equation at a constant relaxation time, on r²SCAN's bands with spin–orbit coupling", "program": "The DFT code and BoltzTraP2 26.3.1", "known_error": "In our only tests with gaps over 1 eV in r²SCAN, on three oxides and TiCoSb, whose gaps reach 2.2 eV, it fell short of all 14 measured coefficients, typically by a third."}, "notes": ["BoltzTraP2 interpolated the bands from 62 k-points that symmetry leaves distinct, and misses further points near the edges by about 1 meV.", "Each mass is that of one parabolic band with as many holes and the same conductivity or Seebeck coefficient.", "While one sign of carrier conducts, the coefficient depends on how the relaxation time changes with energy, and not on its length. The second set of values has scattering in proportion to the density of states, which in doped crystals missed measurements by more, nearly always falling short, and sometimes had the wrong sign.", "Doping only moves the Fermi level in the static crystal's bands, which is crude at 10²¹ per cm³. Phonon drag and polarons are left out, and whether the crystal can be so doped or so heated isn't calculated.", "The remaining notes are on the crystal's structure and ground state.", "The gap in r²SCAN is typically 20 to 30% too narrow, by our tests."], "caution": "Some of these results are doubtful; see the notes after them.", "structure": {"cell": {"a": 6.596, "c": 3.555}, "sites": [["Sr", "2c", "1/3", "2/3", 0], ["N", "1a", 0, 0, 0], ["H", "3g", 0.3082, 0, 0.5], ["O", "3f", 0.8102, 0, 0], ["O", "3g", 0.4543, 0, 0.5]], "relaxed_in": "r²SCAN", "starting_structure": "a measured one from the Crystallography Open Database"}, "values": {"net_doping_per_cm3": [1e+18, 1e+19, 1e+20, 1e+21], "seebeck_coefficient_microvolt_per_K": {"300 K": [785, 586, 388, 192], "600 K": [856, 657, 459, 262], "900 K": [890, 691, 493, 295]}, "seebeck_coefficient_with_scattering_by_density_of_states_microvolt_per_K": {"300 K": [772, 574, 375, 177], "600 K": [848, 650, 451, 256], "900 K": [883, 685, 487, 289]}, "seebeck_coefficient_by_axis_microvolt_per_K": {"a": {"300 K": [836, 639, 444, 277], "600 K": [940, 742, 544, 344], "900 K": [957, 759, 560, 359]}, "c": {"300 K": [782, 583, 385, 187], "600 K": [845, 647, 448, 251], "900 K": [877, 679, 480, 282]}}, "conductivity_over_relaxation_time_1e18_per_ohm_m_s": {"300 K": [0.0043, 0.043, 0.43, 4.1], "600 K": [0.0039, 0.039, 0.39, 3.8], "900 K": [0.0036, 0.036, 0.36, 3.6]}, "conductivity_over_relaxation_time_by_axis_1e18_per_ohm_m_s": {"a": {"300 K": [0.00037, 0.0037, 0.036, 0.36], "600 K": [0.00063, 0.0063, 0.063, 0.67], "900 K": [0.00085, 0.0085, 0.085, 0.89]}, "c": {"300 K": [0.012, 0.12, 1.2, 12], "600 K": [0.01, 0.1, 1.0, 10], "900 K": [0.0092, 0.092, 0.92, 9.0]}}, "fermi_level_below_the_valence_band_top_eV": {"300 K": [-0.18, -0.12, -0.06, 0.0], "600 K": [-0.41, -0.29, -0.17, -0.04], "900 K": [-0.65, -0.47, -0.29, -0.11]}, "conductivity_mass_in_electron_masses": {"300 K": [6.5, 6.5, 6.6, 6.8], "600 K": [7.3, 7.3, 7.3, 7.4], "900 K": [7.8, 7.8, 7.8, 7.8]}, "seebeck_mass_in_electron_masses": {"300 K": [9.5, 9.5, 9.5, 8.9], "600 K": [8.2, 8.3, 8.2, 8.1], "900 K": [7.2, 7.2, 7.2, 7.0]}, "highest_power_factor_over_relaxation_time_1e10_W_per_m_K2_s": {"300 K": 15, "600 K": 26, "900 K": 31}, "doping_at_that_power_factor_per_cm3": {"300 K": 1e+21, "600 K": 1e+21, "900 K": 1e+21}, "seebeck_coefficient_at_that_power_factor_microvolt_per_K": {"300 K": 192, "600 K": 262, "900 K": 295}, "gap_of_these_bands_eV": 3.37}, "ground_state": {"method": "r²SCAN", "program": "dft", "energy_above_hull_meV_per_atom": 0, "magnetic_order": "none"}, "notes_on_the_results": {"notes": ["The holes are so heavy that they may hop rather than move in bands, which the calculation assumes.", "The bands have a gap of 3.37 eV, against a gap of 3.37 eV without spin–orbit coupling.", "Within 0.3 eV of their top, the valence bands have maxima at K (one valley), at Γ (one valley, 0.01 eV lower), at Γ (one valley, 0.04 eV lower), at Γ (one valley, 0.09 eV lower) and further off at other points. Valleys with a barrier of under 15 meV between them count as one.", "The values without an axis are for grains of all orientations side by side. It can conduct under 5% as well in the plane of a and b as it does at best, so the coefficient there is of little use.", "The highest power factor is sought among the dopings of 10¹⁷ to 10²¹ per cm³ that give the coefficient the carriers' own sign, and leave the Fermi level within 0.5 eV of the gap. At 300, 600 and 900 K it is still rising at one of those limits."]}, "run_times": {"this_property": ["r²SCAN+SOC single point with band energies, 2 runs (12 atoms, 112 k-points): 11 s (bands at 60 k-points) and 12 s (bands at 42 k-points) on 16 vCPUs (AMD EPYC).", "BoltzTraP2, band interpolation and Boltzmann transport (12 atoms, 16 bands, 62 irreducible k-points): 10 s on 4 vCPUs (AMD EPYC).", "BoltzTraP2, band interpolation and search for valleys (12 atoms, 16 bands, 62 irreducible k-points): 3 s on 4 vCPUs (AMD EPYC).", "Together these used 7.0 vCPU-minutes."]}}